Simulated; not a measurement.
{"formula": "CdSiN2", "space_group": "Pna2_1", "property": "surface energy and band edges", "of": {"face": "(1 1 0)", "termination": "CdN, with Cd at 0.64 Å beneath it as cut"}, "method": {"name": "r²SCAN on a slab, with HSE06 for the band edges that are marked so", "program": "dft", "known_error": "In our tests on ten faces, ionisation energies were on average 0.4 eV off in HSE06 and 0.8 in r²SCAN, and up to 1.1 and 1.7 too low (MgO), and seven faces' affinities 0.3 and 0.4 eV off on average, and up to 0.9 and 1.2; the surface energy is untested."}, "notes": ["The band edges are the crystal's own, and leave out the face's states in the gap.", "The cut breaks 13.3 Cd–N (2.28 Å) and 4.4 Si–N (1.76 Å) bonds per nm², for the two new faces together.", "The slab is bare and stoichiometric. A learned potential (PET-OMat) chose its cut and starting positions, from which r²SCAN relaxed it, with its middle held. A reconstruction may have been missed.", "The remaining notes are on the crystal's structure and ground state.", "The gap in r²SCAN is typically 20 to 30% too narrow, by our tests."], "caution": "Some of these results are doubtful; see the notes after them.", "structure": {"cell": {"a": 5.379, "b": 6.714, "c": 5.25}, "sites": [["Cd", "4a", 0.0756, 0.1241, 0], ["Si", "4a", 0.0628, 0.6248, 0.0036], ["N", "4a", 0.0375, 0.5801, 0.3303], ["N", "4a", 0.1244, 0.1696, 0.4274]], "relaxed_in": "r²SCAN", "starting_structure": "a calculated one from the Alexandria database", "slab": {"atoms": 80, "thickness_A": 21.0, "surface_cell": {"a": 5.25, "b": 8.6, "gamma": 90.0}}}, "values": {"surface_energy_J_per_m2": 2.09, "ionisation_energy_eV": 5.02, "electron_affinity_eV": 3.03, "ionisation_energy_hse06_eV": 5.39, "electron_affinity_hse06_eV": 2.58, "gap_at_face_eV": 1.21, "filled_surface_states_above_valence_top_eV": 0.4, "empty_surface_states_below_conduction_bottom_eV": 0.37, "tensile_surface_stress_averaged_over_directions_N_per_m": 1.0, "outer_atoms_move_out_from_slab_middle_A": {"Cd": 0.17, "N": 0.1}}, "ground_state": {"method": "r²SCAN", "program": "dft", "energy_above_hull_meV_per_atom": 17, "magnetic_order": "none"}, "notes_on_the_results": {"notes": ["Relaxing moves Cd atoms by up to 1.0 Å, so the values are of a face that has rearranged, and may no longer end as it was cut.", "Another cut of this face, which the learned potential puts about as low or lower, wasn't calculated to the end or failed a check.", "The remaining notes are on the crystal's structure and ground state.", "Learned potentials relaxed some other structures of this formula and put them higher, and DFT didn't calculate them, so one may still be lower."]}, "run_times": {"this_property": ["The learned potential PET-OMat, first guess at the structure, which DFT may not use (16 atoms): 15 s on 4 vCPUs (Intel Xeon).", "The learned potential PET-OMat, screening and relaxations of candidate slabs, 3 runs (at most 128 atoms): from 83 s (1 face) to 13 min (13 faces) on 16 vCPUs, summing to 17 min.", "r²SCAN relaxation in a fixed cell (32 atoms, 12 k-points, cell with vacuum, 5 steps): 34 s on 4 vCPUs (AMD EPYC 9R45).", "r²SCAN single point, 4 runs: from 13 s (16 atoms, 60 k-points) to 2.8 min (16 atoms, 1,232 k-points) on 4 vCPUs (Intel Xeon), summing to 3.7 min.", "r²SCAN relaxation in a fixed cell, 5 runs (cell with vacuum): from 12 s (32 atoms, 12 k-points, 5 steps) to 42 s (80 atoms, 8 k-points, 7 steps) on 16 vCPUs (AMD EPYC), summing to 1.9 min.", "r²SCAN single point, 8 runs: from 18 s (32 atoms, 9 k-points, cell with vacuum) to 3.6 min (80 atoms, 12 k-points, cell with vacuum) on 4 vCPUs, summing to 7.6 min.", "r²SCAN single point, 6 runs: from 13 s (48 atoms, 12 k-points, cell with vacuum) to 11 min (160 atoms, 42 k-points, cell with vacuum) on 16 vCPUs (AMD EPYC), summing to 15 min.", "r²SCAN single point (80 atoms, 77 k-points, cell with vacuum): 10 s on one H100 GPU.", "r²SCAN single point with band energies, 3 runs (cell with vacuum): from 45 s (48 atoms, 12 k-points, bands at 29 k-points) to 1.9 min (80 atoms, 12 k-points, bands at 22 k-points) on 16 vCPUs (AMD EPYC), summing to 3.5 min.", "r²SCAN single point with band energies, 2 runs (16 atoms, bands at 1 k-point): 6 s (54 k-points) and 6 s (32 k-points) on 4 vCPUs.", "HSE06 single point with band energies (16 atoms, 54 k-points, bands at 1 k-point): 28 s on 16 vCPUs (AMD EPYC).", "HSE06 single point, 3 runs (cell with vacuum): from 30 s (32 atoms, 6 k-points) to 67 s (48 atoms, 6 k-points) on 16 vCPUs (AMD EPYC), summing to 2.1 min.", "Together these used 11 vCPU-hours and 10 s of an H100.", "These runs were for 5 cuts of its faces together."]}}